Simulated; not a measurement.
{"formula": "RbMoO2F3", "space_group": "Imma", "property": "orbital make-up of the electronic states", "method": {"name": "r²SCAN, with Löwdin's projections of the states", "program": "our DFT code", "known_error": "In our tests on 61 crystals, our DFT code and VASP agreed within 0.05 eV on a centre and 1 point on a share nine times in ten, but another choice of orbitals often changes a share by 10 to 60% of itself, and typically moves a centre by 0.1 eV, or by 0.3 for an early metal's d and 0.7 for a metal's p."}, "notes": ["Our DFT code projects the states on free atoms' orbitals, made orthogonal by Löwdin's method, and our own script averages over energy, so counts and shares are approximate.", "A shell's centre is the mean energy of the middle 80% of its filled states, over all its element's atoms, and its marks are the means around their 10% and 90% points. Its count includes its share of the bonds, so a formally empty shell has one too.", "What a shell has below the lowest energy that is counted, as in the 2s bands of N, O and F, is left out, so its count can be short.", "Energies are from the valence-band top, and states are counted down to −12 eV, or −17 for Rb 4p. A shell may have gaps between its marks, so its centre is a mean and needn't be a level. Weight in a distant band can pull a mark far out, and the centre too.", "The shares of the highest filled and the lowest empty state are means over any states that are degenerate with them. Those within 0.3 eV can differ, since a flatter band nearby can outweigh that state.", "The rest of the states lies in shells that aren't named, such as most elements' outer s, or in no orbital, as between the atoms. Most metals' empty p shells aren't projected on, so their neighbours' counts and shares take in part of that weight.", "These states are calculated without spin–orbit coupling, which would split Rb 4p.", "The remaining notes are on the crystal's structure and ground state.", "In a wide-gap oxide of Ti, V, Nb, Ta, Mo or W, the gap in r²SCAN is typically 0 to 15% below the measured edge of absorption, by our tests."], "structure": {"cell": {"a": 5.518, "b": 6.337, "c": 13.496}, "sites": [["Rb", "4e", 0, 0.25, 0.6359], ["Mo", "4e", 0, 0.25, 0.1279], ["O", "8i", 0.2395, 0.25, 0.0493], ["F", "4c", 0.25, 0.25, 0.25], ["F", "8h", 0, 0.0428, 0.8377]], "relaxed_in": "r²SCAN", "starting_structure": "a calculated one from the Open Quantum Materials Database"}, "values": {"filled_shells": {"Rb 4p": {"electrons_per_atom": 6.0, "centre_eV": -7.93, "lower_mark_eV": -8.0, "upper_mark_eV": -7.8}, "Mo 4d": {"electrons_per_atom": 3.3, "centre_eV": -3.91, "lower_mark_eV": -5.1, "upper_mark_eV": -1.8}, "O 2p": {"electrons_per_atom": 4.6, "centre_eV": -1.75, "lower_mark_eV": -4.0, "upper_mark_eV": -0.3}, "F 2p": {"electrons_per_atom": 5.6, "centre_eV": -2.96, "lower_mark_eV": -4.9, "upper_mark_eV": -1.4}}, "shares_within_0.3_eV_of_the_valence_band_top_percent": {"O 2p": 92, "F 2p": 7, "the rest": 1}, "shares_within_0.3_eV_of_the_conduction_band_bottom_percent": {"Mo 4d": 60, "O 2p": 23, "F 2p": 10, "the rest": 6}, "shares_of_the_highest_filled_state_percent": {"O 2p": 90, "F 2p": 9, "the rest": 1}, "shares_of_the_lowest_empty_state_percent": {"Mo 4d": 63, "O 2p": 19, "F 2p": 11, "the rest": 8}}, "ground_state": {"method": "r²SCAN", "program": "our DFT code", "energy_above_hull_meV_per_atom": 0, "magnetic_order": "none"}, "notes_on_the_results": {"notes": ["The highest energy at which Rb 4p holds most of the states is −7.76 eV, and the next band begins 2.40 eV above that."]}, "run_times": {"this_property": ["Our DFT code, r²SCAN single point with density of states (14 atoms, 5×5×5 k-mesh, 11×11×11 k-mesh for the density of states): 14 s on 16 vCPUs (AMD EPYC)."]}}